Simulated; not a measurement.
{"formula": "BaGa2Ge2O8", "space_group": "P2_1/c", "property": "relaxed structure and ground state", "method": {"name": "PBE0", "program": "dft", "in_general": "The crystal is relaxed with density functional theory in a plane-wave PAW code, using PBE0, a hybrid functional with a quarter of exact exchange, with spin. DFT starts from a learned potential's guess (PET-MAD or PET-OMat) where that lies near the starting structure, and from the starting structure too where the guess goes far. A few collinear magnetic orders are tried wherever a moment survives, and the relaxation keeps the starting symmetry unless such an order lowers it. All this is at 0 K, for perfectly ordered crystals, without zero-point energy, spin–orbit coupling, a Hubbard U or long-range dispersion forces. Here r²SCAN relaxes each crystal first and searches its magnetic orders. PBE0 then relaxes it again on a coarser k-mesh, and its energy is corrected to the usual mesh by the change that r²SCAN shows between the two. In HSE06, where we tested it, that leaves an error of about 2 meV per atom in an insulator, and up to 20 in a metal. Where both functionals give a crystal no moments and a gap of over 0.15 eV, and r²SCAN shows that the coarser mesh displaces its structure, that is corrected in the same way."}, "structure": {"cell": {"a": 8.794, "b": 9.968, "c": 9.423, "beta": 90.4}, "sites": [["Ba", "4e", 0.2496, 0.0861, 0.1077], ["Ga", "4e", 0.0697, 0.6921, 0.062], ["Ga", "4e", 0.4332, 0.0804, 0.727], ["Ge", "4e", 0.0631, 0.0836, 0.7342], ["Ge", "4e", 0.4391, 0.6964, 0.0655], ["O", "4e", 0.008, 0.0752, 0.3054], ["O", "4e", 0.0567, 0.634, 0.6272], ["O", "4e", 0.0624, 0.193, 0.5906], ["O", "4e", 0.245, 0.0851, 0.8113], ["O", "4e", 0.2603, 0.6448, 0.0107], ["O", "4e", 0.4323, 0.1936, 0.5755], ["O", "4e", 0.4415, 0.6372, 0.6263], ["O", "4e", 0.49, 0.0875, 0.3031]], "relaxed_in": "PBE0", "starting_structure": "a measured one from the Crystallography Open Database", "before_relaxation": {"space_group": "P2_1/c", "cell": {"a": 8.77, "b": 9.903, "c": 9.349, "beta": 90.36}, "sites": [["Ba", "4e", 0.2498, 0.0882, 0.1088], ["Ga", "4e", 0.07, 0.6933, 0.0609], ["Ga", "4e", 0.433, 0.0795, 0.7306], ["Ge", "4e", 0.0633, 0.0821, 0.7352], ["Ge", "4e", 0.4376, 0.6963, 0.0633], ["O", "4e", 0.0068, 0.0789, 0.3026], ["O", "4e", 0.058, 0.6343, 0.6239], ["O", "4e", 0.0625, 0.1928, 0.589], ["O", "4e", 0.2442, 0.0867, 0.8146], ["O", "4e", 0.2581, 0.6471, 0.0056], ["O", "4e", 0.4311, 0.1907, 0.5769], ["O", "4e", 0.442, 0.6352, 0.6218], ["O", "4e", 0.4938, 0.0883, 0.301]]}}, "values": {"volume_Å3_per_atom": 15.88, "density_g_per_cm3": 4.42, "formation_energy_eV_per_atom": -2.13, "band_gap_eV": 6.07, "least_direct_gap_eV": 6.07, "magnetic_order": "none"}, "measured": ["Measured at an unlisted temperature: a = 8.770 Å, b = 9.903 Å, c = 9.349 Å and β = 90.36° (Calleri and Gazzoni, Acta Crystallographica B 32, 1196, 1976; COD 2106905). The relaxed volume is 1.7% larger. In the measured cell, the relaxed fractional coordinates put every atom within 0.06 Å of its measured place."], "notes_on_the_results": {"notes": ["Relaxed BaGa₂Ge₂O₈: space group P2_1/c, 52 atoms in the primitive cell, 15.88 Å³ per atom, 4.42 g/cm³", "Neighbours: Ba has 7 O at 2.74 to 2.84 Å [2 more O at 3.51 to 3.55 Å]. Ga1 and Ga2 have 4 O at 1.81 to 1.85 Å [GaO₄ tetrahedron, angles 100 to 116°]. Ge1 and Ge2 have 4 O at 1.73 to 1.76 Å [GeO₄ tetrahedron, angles 102 to 115°]. O1, O2, O3, O4, O6, O7 and O8 have 1 Ge at 1.74 to 1.76 Å, 1 Ga at 1.82 to 1.85 Å (Ge–O–Ga 123 to 130°) and 1 Ba at 2.74 to 2.84 Å. O5 has 1 Ge at 1.73 Å and 1 Ga at 1.81 Å (Ge–O–Ga 133°). The shortest Ga–Ge distance is 3.15 Å, Ba–Ge 3.56 Å and Ba–Ga 3.59 Å.", "Formation energy: −2.130 eV per atom, from bcc Ba (space group Im-3m), α-Ga (space group Cmce), Ge (space group Fd-3m) and O₂ molecules.", "Magnetism: no moments.", "r²SCAN had relaxed the crystal to 15.78 Å³ per atom.", "Band gap (PBE0): 6.07 eV, direct, at Γ. On this structure r²SCAN's gap is 4.13 eV, and direct."]}, "run_times": {"this_calculation": ["The learned potential PET-MAD, first guess at the structure, which DFT may not use (52 atoms): 20 s on 4 vCPUs (AMD EPYC).", "r²SCAN single point, 3 runs (52 atoms): from 20 s to 45 s (both of those: 54 k-points) on 16 vCPUs, summing to 1.8 min.", "r²SCAN single point (52 atoms, 4 k-points): 18 s on 4 vCPUs (Intel Xeon).", "r²SCAN relaxation (52 atoms, 16 k-points, 5 steps): 51 s on 16 vCPUs (Intel Xeon).", "PBE0 relaxation (52 atoms, 4 k-points, 4 steps): 26 s on 32 vCPUs (AMD EPYC).", "r²SCAN single point with band energies, 2 runs (52 atoms, 16 k-points): 27 s (bands at 19 k-points) and 96 s (bands at 59 k-points) on 16 vCPUs (Intel Xeon).", "PBE0 single point with band energies (52 atoms, 8 k-points, bands at 1 k-point): 69 s on 32 vCPUs (AMD EPYC).", "Together these used 2.1 vCPU-hours."]}}